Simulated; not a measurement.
{"formula": "Pt2SnSb3", "space_group": "Pm", "property": "Bader charges", "method": {"name": "r²SCAN, with Bader's analysis of the density", "program": "our DFT code", "known_error": "In our tests on over 100 crystals, our DFT code's and VASP's mean charges of an element differed by 0.01 e in the median, and by about 0.3 e at most, in perchlorates, where our DFT code's match a calculation with all the electrons."}, "notes": ["Sites are numbered by element in the order of the structure's list, and are given only where an element's atoms differ by 0.05 e or more.", "A Bader charge is not an oxidation state: in a salt it's usually smaller, and in an alloy it also counts how the atoms share the space.", "Our own script averages the atoms' charges, and gives any maximum of the density on a bond between two like atoms of a non-metal or metalloid to those atoms.", "Electrons between the atoms, as in an electride, count as an atom's unless the density has a maximum there.", "The values leave out spin–orbit coupling."], "values": {"mean_charges_e": {"Pt": -0.99, "Sn": 0.7, "Sb": 0.43}, "charges_of_unlike_sites_e": {"Pt1": -0.97, "Pt2": -1.02, "Sb1": 0.36, "Sb2": 0.46, "Sb3": 0.47}, "mean_basin_volumes_Å3": {"Pt": 23.6, "Sn": 22.0, "Sb": 24.2}}, "structure": {"cell": {"a": 5.368, "b": 4.005, "c": 6.607, "beta": 90.85}, "sites": [["Pt", "1a", 0, 0, 0], ["Pt", "1b", 0.4933, 0.5, 0.5031], ["Sn", "1a", 0.7845, 0, 0.3626], ["Sb", "1a", 0.2034, 0, 0.6337], ["Sb", "1b", 0.289, 0.5, 0.135], ["Sb", "1b", 0.7076, 0.5, 0.8682]], "relaxed_in": "r²SCAN", "starting_structure": "a calculated one, made by putting other elements into a structure from the Materials Project or the Crystallography Open Database and relaxing it with the learned potential PET-OMat"}, "ground_state": {"method": "r²SCAN", "program": "our DFT code", "energy_above_hull_meV_per_atom": 0, "magnetic_order": "none"}, "run_times": {"this_property": ["Our DFT code, r²SCAN single point with Bader charges (6 atoms, 630 k-points): 50 s on 4 vCPUs (AMD EPYC)."]}}